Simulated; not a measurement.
{"formula": "Y2NS", "space_group": "R3m", "property": "Bader charges", "method": {"name": "r²SCAN, with Bader's analysis of the density", "program": "our DFT code", "known_error": "In our tests on over 100 crystals, our DFT code's and VASP's mean charges of an element differed by 0.01 e in the median, and by about 0.3 e at most, in perchlorates, where our DFT code's match a calculation with all the electrons."}, "notes": ["Sites are numbered by element in the order of the structure's list, and are given only where an element's atoms differ by 0.05 e or more.", "A Bader charge is not an oxidation state: in a salt it's usually smaller, and in an alloy it also counts how the atoms share the space.", "Our own script averages the atoms' charges, and gives any maximum of the density on a bond between two like atoms of a non-metal or metalloid to those atoms.", "Electrons between the atoms, as in an electride, count as an atom's unless the density has a maximum there.", "The remaining notes are on the crystal's structure and ground state.", "r²SCAN can give a metal moments that are too large, or that the real one lacks, and can choose the wrong order."], "caution": "The crystal's structure or ground state is in some doubt; see the notes after the results.", "values": {"mean_charges_e": {"Y": 1.76, "N": -2.05, "S": -1.47}, "charges_of_unlike_sites_e": {"Y1": 1.66, "Y2": 1.86}, "mean_basin_volumes_Å3": {"Y": 14.9, "N": 17.0, "S": 25.3}}, "structure": {"cell": {"a": 3.601, "c": 19.24}, "sites": [["Y", "3a", 0, 0, 0], ["Y", "3a", 0, 0, 0.1965], ["N", "3a", 0, 0, 0.5917], ["S", "3a", 0, 0, 0.765]], "relaxed_in": "r²SCAN", "starting_structure": "a calculated one from the Alexandria database"}, "ground_state": {"method": "r²SCAN", "program": "our DFT code", "energy_above_hull_meV_per_atom": 67, "magnetic_order": "ferromagnetic", "kind_of_order_is_decided_in_this_method": false}, "notes_on_the_results": {"notes": ["The remaining notes are on the crystal's structure and ground state.", "Another structure of this formula, one from Alexandria in space group R-3m, lies 58 meV per atom below the crystal.", "The magnetic order is undecided, since a rougher run with opposed spins, which are slight within the atomic spheres, ended near or below parallel spins and wasn't followed up."]}, "run_times": {"this_property": ["Our DFT code, r²SCAN single point with Bader charges (4 atoms, 3,200 k-points, spin-polarised): 38 s on 16 vCPUs (Intel Xeon)."]}}